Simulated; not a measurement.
{"formula": "CdZn4S5", "space_group": "P3m1", "property": "Seebeck coefficient against doping and temperature", "of": {"carriers": "electrons"}, "method": {"name": "Boltzmann equation at a constant relaxation time, on r²SCAN's bands with spin–orbit coupling", "program": "The DFT code and BoltzTraP2 26.3.1", "known_error": "In our only tests with gaps over 1 eV in r²SCAN, on three oxides and TiCoSb, whose gaps reach 2.2 eV, it fell short of all 14 measured coefficients, typically by a third. Our checks add no k-points between the lines that a note describes, so a value can occasionally be off by several times what they show, above all where many bands cross near an edge, as in a supercell."}, "notes": ["Each mass is that of one parabolic band with as many electrons and the same conductivity or Seebeck coefficient.", "While one sign of carrier conducts, the coefficient depends on how the relaxation time changes with energy, and not on its length. The second set of values has scattering in proportion to the density of states, which in doped crystals missed measurements by more, nearly always falling short, and sometimes had the wrong sign.", "The highest power factor is sought among the dopings of 10¹⁷ to 10²¹ per cm³ that give the coefficient the carriers' own sign, and leave the Fermi level within 0.5 eV of the gap.", "Doping only moves the Fermi level in the static crystal's bands, which is crude at 10²¹ per cm³. Phonon drag and polarons are left out, and whether the crystal can be so doped or so heated isn't calculated.", "The remaining notes are on the crystal's structure and ground state.", "The gap in r²SCAN is typically 20 to 30% too narrow, by our tests."], "caution": "Some of these results are doubtful; see the notes after them.", "structure": {"cell": {"a": 3.864, "c": 31.972}, "sites": [["Cd", "1a", 0, 0, 0], ["Cd", "1a", 0, 0, 0.2094], ["Zn", "1a", 0, 0, 0.4092], ["Zn", "1a", 0, 0, 0.6029], ["Zn", "1a", 0, 0, 0.7966], ["Zn", "1b", "1/3", "2/3", 0.1027], ["Zn", "1b", "1/3", "2/3", 0.3123], ["Zn", "1b", "1/3", "2/3", 0.506], ["Zn", "1b", "1/3", "2/3", 0.6998], ["Zn", "1b", "1/3", "2/3", 0.8932], ["S", "1a", 0, 0, 0.0791], ["S", "1a", 0, 0, 0.2885], ["S", "1a", 0, 0, 0.4822], ["S", "1a", 0, 0, 0.676], ["S", "1a", 0, 0, 0.8697], ["S", "1b", "1/3", "2/3", 0.1754], ["S", "1b", "1/3", "2/3", 0.3854], ["S", "1b", "1/3", "2/3", 0.5791], ["S", "1b", "1/3", "2/3", 0.7728], ["S", "1b", "1/3", "2/3", 0.9659]], "relaxed_in": "r²SCAN", "starting_structure": "a calculated one from the Materials Project"}, "values": {"net_doping_per_cm3": [1e+18, 1e+19, 1e+20, 1e+21], "seebeck_coefficient_microvolt_per_K": {"300 K": [-310, -131, -21, null], "600 K": [-389, -196, -45, null], "900 K": [-432, -237, -72, null]}, "seebeck_coefficient_with_scattering_by_density_of_states_microvolt_per_K": {"300 K": [-262, -100, -13, null], "600 K": [-354, -169, -28, null], "900 K": [-403, -210, -43, null]}, "seebeck_coefficient_by_axis_microvolt_per_K": {"a": {"300 K": [-321, -141, -22, null], "600 K": [-398, -204, -46, null], "900 K": [-439, -243, -71, null]}, "c": {"300 K": [-264, -71, 22, null], "600 K": [-319, -120, -23, null], "900 K": [-358, -161, -123, null]}}, "conductivity_over_relaxation_time_1e18_per_ohm_m_s": {"300 K": [0.1, 0.91, 6.1, null], "600 K": [0.086, 0.81, 6.0, null], "900 K": [0.077, 0.75, 5.8, null]}, "conductivity_over_relaxation_time_by_axis_1e18_per_ohm_m_s": {"a": {"300 K": [0.12, 1.2, 8.9, null], "600 K": [0.11, 1.1, 8.8, null], "900 K": [0.11, 1.0, 8.5, null]}, "c": {"300 K": [0.058, 0.39, 0.31, null], "600 K": [0.032, 0.24, 0.36, null], "900 K": [0.021, 0.17, 0.5, null]}}, "undoped_seebeck_coefficient_microvolt_per_K": {"900 K": -694}, "undoped_seebeck_coefficient_with_scattering_by_density_of_states_microvolt_per_K": {"900 K": -1079}, "undoped_seebeck_coefficient_by_axis_microvolt_per_K": {"a": {"900 K": -662}, "c": {"900 K": -1093}}, "undoped_conductivity_over_relaxation_time_1e18_per_ohm_m_s": {"900 K": 1.8e-05}, "undoped_conductivity_over_relaxation_time_by_axis_1e18_per_ohm_m_s": {"a": {"900 K": 2.4e-05}, "c": {"900 K": 3.9e-06}}, "undoped_carriers_of_each_sign_per_cm3": {"900 K": 180000000000000.0}, "fermi_level_above_the_conduction_band_bottom_eV": {"300 K": [-0.03, 0.05, 0.32, null], "600 K": [-0.11, 0.02, 0.31, null], "900 K": [-0.22, -0.02, 0.3, null]}, "conductivity_mass_in_electron_masses": {"300 K": [0.28, 0.31, 0.47, null], "600 K": [0.33, 0.35, 0.47, null], "900 K": [0.37, 0.38, 0.48, null]}, "seebeck_mass_in_electron_masses": {"300 K": [0.24, 0.23, 0.15, null], "600 K": [0.22, 0.22, 0.16, null], "900 K": [0.21, 0.2, 0.18, null]}, "highest_power_factor_over_relaxation_time_1e10_W_per_m_K2_s": {"300 K": 1.6, "600 K": 3.2, "900 K": 4.7}, "doping_at_that_power_factor_per_cm3": {"300 K": 7e+18, "600 K": 1e+19, "900 K": 2e+19}, "seebeck_coefficient_at_that_power_factor_microvolt_per_K": {"300 K": -155, "600 K": -166, "900 K": -168}, "gap_of_these_bands_eV": 1.95}, "ground_state": {"method": "r²SCAN", "program": "dft", "energy_above_hull_meV_per_atom": 23, "magnetic_order": "none"}, "notes_on_the_results": {"notes": ["The bands have a gap of 1.95 eV, against a gap of 1.97 eV without spin–orbit coupling.", "The sums count the calculated bands' states within 1.2 eV of the band edges, with BoltzTraP2's limit on the Fermi function's argument (fd._FD_XMAX) set to 60. For the second set, our script finds the mean squared velocity at each energy in bins of 0.005 meV, on up to eight randomly shifted k-meshes.", "BoltzTraP2 interpolated the bands from 239 k-points that symmetry leaves distinct, and misses further points near the edges by about 1 meV. The crystal's lattice planes lie up to 32.0 Å apart, so each k-point near a band edge was put on a line of 16 across the zone, at right angles to those planes. As a check, the sums were repeated with lines of half as many, and with a Fourier series that is smoother from one line to the next, each time with other random shifts. That changes the given tables of Seebeck coefficients and conductivities by 1% or less, with a coefficient's size taken as at least 86 μV/K and at most 500.", "The undoped values hang on the gap, and the coefficient above all on the assumption that electrons and holes have the same relaxation time. At 900 K they hold only for a perfect crystal, since a real one's defects can outnumber so few carriers. At 300 and 600 K so few carriers cross the gap that they aren't given.", "A null Seebeck coefficient at one doping is where the Fermi level would lie over 0.5 eV beyond the gap, which wasn't calculated.", "The values without an axis are for grains of all orientations side by side. It can conduct under 5% as well along c as it does at best, so the coefficient there is of little use."]}, "run_times": {"this_property": ["r²SCAN+SOC single point with band energies, 3 runs (20 atoms, 36 k-points): from 29 s (bands at 19 k-points) to 41 s (bands at 34 k-points) on 16 vCPUs (AMD EPYC), summing to 1.7 min.", "r²SCAN+SOC single point with band energies (20 atoms, 36 k-points, bands at 203 k-points): 6.9 min on 16 vCPUs (Intel Xeon).", "BoltzTraP2, band interpolation and Boltzmann transport, 3 runs (20 atoms, 44 bands): from 50 s (127 irreducible k-points) to 3.5 min (239 irreducible k-points) on 4 vCPUs (Intel Xeon), summing to 7.8 min.", "Together these used 2.8 vCPU-hours."]}}